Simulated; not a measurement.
{"film": "TiN", "face": "TiN(100)", "precursor": "Ti(CH3)2Cp2", "co_reactants": ["H2", "NH3"], "abbreviations": {"CpH": "cyclopentadiene, C5H6", "Cp": "cyclopentadienyl, C5H5"}, "about": "A calculated cycle of thermal atomic layer deposition (ALD), in growth on one face of the film itself, so it says nothing of nucleation on another material. Its values are calculated, and use a measurement only where they say so. The precursor and the process may never have been tried, and volatility wasn't calculated. * marks an adsorbed species, (g) a gas and (s) a solid. Formulas show which atoms are joined, and no multiple bonds.", "caveat": "In rev-vdW-DF2's tests of this slab with Cl, CO and an adatom, a finer k-mesh than the energies' moved an energy of adsorption by up to 0.03 eV (1.4%), a wider cell (where the site was the same) by 0.010 eV (0.5%), and more held layers by 0.12 eV (6.2%), where the percentages are of those energies' mean size. Its low work function can bring the program's warning of density in the vacuum, but 7.5 Å more vacuum moved the energies of NH₃, NH₂ and Br by under 0.001 eV (0.1% of their binding). Vibrations are taken on a rigid slab, so by the reduced mass the stretch of a bond to one of its N, other than H's, can be a quarter or more too low.", "series": ["Thermal ALD on TiN(100) with H2 and then NH3, in which the metal's precursor changes", "Thermal ALD on TiN(100) from Ti(CH3)2Cp2, in which the co-reactant changes", "Thermal ALD from Ti(CH3)2Cp2 and H2 and then NH3, in which the film or its face changes"], "conditions": "Ti(CH3)2Cp2 at 10 Pa for 2 s, then H2 at 100 Pa for 10 s, then NH3 at 100 Pa for 10 s, each followed by 5 s in vacuum.", "method": {"slab": "The slab was cut from the crystal at rev-vdW-DF2's lattice (a = 4.230 Å), and is 6.4 Å thick, with its lowest 50% of atoms held and N and Ti outermost. In rev-vdW-DF2 it had the lowest surface energy of 6 endings with the film's own formula, of 6 low-index faces that aren't polar, each in its smallest cell.", "dft": "Plane-wave PAW DFT in our DFT code. Each adsorbed fragment and each step was calculated alone on a slab about 11 to 14 Å wide. Learned potentials proposed poses and paths, and rev-vdW-DF2 gave the structures and the adsorbates' harmonic vibrations. r²SCAN+rVV10, optB88-vdW and RPBE are single points on those. optB88-vdW is close kin to rev-vdW-DF2, so their agreement shows little. RPBE has no dispersion, and can leave a molecule unbound on those structures, which acts as a false barrier to its landing, so its kinetics means little for bulky precursors.", "network": "The steps were listed by rule: the loss of each ligand, the scissions of small fragments, chosen transfers of H and of ligands, and the ways to volatile products. A step outside that list may be faster. A metal complex or silane that any of our cycles doses is taken only in the pose in which it lands, even where a step makes it on the face. Some have a form that is lower by 0.2 to about 2 eV, so such a step can be far too slow. A larger ligand breaks down only by the one or two routes that a rough search with the learned potential PET-MAD found easiest, and takes H in one order. That choice matters: for one Ru precursor, adding other cycles' carbon fragments cut the growth 7 to 600 times, and the precursor's own deposition thousands of times. On a nitride the metal can also take one NH3, or a fragment of it, which may have fewer H as ligands leave. It keeps that while its other ligands leave in one assumed order. The metal and its N then join a nitride as at a kink, bare or with one adsorbed O, or in the further run with one halogen, and nitrides can grow in every run. No N bridges two adsorbed metal atoms, and the slab's own N can be bonded to, but leaves only by way of the solid. An amine or a hydrazine gives the metal N only by breaking on the face. For crowding, species with only N, H and the metal count as a co-reactant's, whichever reactant brought their N.", "rates": "Harmonic transition-state theory, on the adsorbates' own modes less a saddle's lowest, with those under 50 cm⁻¹ raised to that, and ideal gases with their full entropy. There's no tunnelling, and equivalent paths count once. Diffusion and a molecule's landing in its adsorbed state are assumed to have no barrier. An atom joins or leaves a solid, with no barrier, as a bare adatom. On a flat face a lone one usually lies well above the solid, so the last ligand may leave more easily at a real step or island. A metal atom can also do so with one of the face's O, as at a kink, and in a further run with one halogen. Either can give etching, which may or may not be real. Where DFT's layers of a compound film's own elements, or of Al or Zn, gather into islands, atoms also pass straight between those and the solids, which can speed etching as well as growth, though a step's values are a lone adatom's. Other atoms first have to leave theirs.", "simulation": "Our own mean-field rate equations, with 15 sites a nm² and nothing fitted to measurements, ran from the clean face for up to 100 cycles. Residues can go on building up for thousands, so even a growth that isn't marked as still changing may later fall, or stop. By-products never return, one with a metal, Si or B but no C or H leaves no faster than its vapour pressure in that functional allows (where it isn't also a reactant, and the calculated solids and 100 Pa of O2 can make it up; RPBE's is often many powers of ten above the others', and can give false etching), and the face keeps its structure. In a cycle, residues stay on top and block the face, and a solid that their chemical potentials favour is only noted. The precursor was also run by itself, on the steps that all its cycles on this face share, and once more with its metal's carbides, nitrides, oxides and phosphides free to grow and one atomic layer of the film within reach. Any carbon of its own can also become graphite, with no barrier, in a third such run, and in no other. In those three its own O, and its N except on a nitride, are crowded as its other fragments are. No other solid has a surface of its own, so the model can miss the growth of an oxide that ends a real window. The cycles ended sooner only where they repeated exactly, or were very slow to integrate. Any others are marked as still changing if their deposit varied by over 5% plus 0.005 atoms a nm² in the last 30, unless they swing. A swing's mean can depend on the time steps. The metal and each calculated compound of the film's two elements can grow, with no barrier to nucleation or to mixing, though a bare metal atom reaches a compound only through its pure solid, and one atomic layer of the earlier film can react in each cycle, or in the whole of a reactant's run by itself. Many windows rest on that depth. Bare foreign adatoms that are under 1e-20 a site name no solid, unless the face also holds islands of them, or bare carbon chains.", "crowding": "A fragment's binding weakens as in DFT's layers of it, or of one with the same two or more atoms other than H, and steeply beyond the densest, which a small cell can make too sharp for a large ligand. Any other, and NH3, is raised by the layer's spreading pressure times its van der Waals footprint, and if it's volatile by at most its binding. Any attraction in DFT's layers is left out, unless single atoms gather into islands. A gas with a calculated vapour pressure counts as volatile above 1e-4 Pa, a sharp switch that can itself start or stop the growth. Only this cycle's own layers lend their curves, so another cycle on this face may crowd the same fragment differently. A molecule that may lie on top of the layer takes almost no room, so one that evaporates slowly can pile up past a layer. A metal complex's saddle is raised as its reactants are, and any other by the mean of its two sides. There are no hydrogen bonds between unlike species, so NH3 and H2O are hindered too much. In 5678 of our rev-vdW-DF2 calculations of a fragment or a saddle in a layer of another, made after this rule was chosen, the mean rise was 0.52 eV, and 0.80 eV by this rule, whose mean error was 0.50 eV (77% of the rises' mean size). 40% of those layers were of O, CO, Cl or F, and 75% on pure metals. A full layer can jam, since a step's products need their whole size in it, which can give a false lack of growth. Growth can be very sensitive to those sizes: making one residue 7% smaller cut one cycle's a hundredfold, and giving fragments that differ only in H their own sizes, in place of one, moved some onsets by over 200 K, in several functionals alike. The model also assumes that H crowds only H, that bare metal atoms crowd only each other, that a co-reactant's own O, N, halogen, Si, B, Al or Zn species crowd only each other (but for O beside a halide or oxide precursor), and that all the rest crowd each other. In DFT's layers those groups do crowd each other. The assumption stands in for a real layer's defects and for reactions on top of it, so the groups' amounts can add up to more than a real face holds. One further run has a single group. Where a layer was calculated in two cells, and its lone fragment binds more strongly in the wider one than in the narrower, that gain is left out, as is any smaller repulsion."}, "checks_against_measurements": ["This model missed our pass mark against published processes (70% of each outcome right, and temperatures within 50 K, better than guessing their median and 75% in order). So did an earlier version, whose cases guided its changes. It ran at its own doses, on flat faces, and is fitted to no case, but wasn't built blind to any. Growth counted, self-limited or not, at any temperature that the paper tried, unless one foreign solid stayed favoured. The figures are rev-vdW-DF2's. Its new cases are too few for a pass. Of 6 processes that grew the metal, it grew it in 3, but all of those are just old cases with one more dose. In 6 that grew an oxide or a nitride, it grew no metal, but nothing else either. For 7 precursors, its temperatures of decomposition were a mean 219 K from the published ones (42% of the absolute temperature; +162 K with its sign), or 120 K (23%; +40 K) if their carbon can become graphite, against 85 K for guessing their median. Many of the published ones are only upper bounds, and one is disputed. On the old cases, which are no test of the changes, it grew the metal in 19 of the 24 that did (RPBE in 4, and rev-vdW-DF2 in 2 if every adsorbate crowds every other), and wrongly in 3 of the 11 that didn't. It was off by 78 K (16%; +58 K) in 18 lowest reported temperatures of growth, against 47 K for guessing, and by 267 K (50%; +255 K) in 8 of decomposition, or 126 K (24%; +37 K) with graphite, against 86 K. Temperatures outside 50 to 650 °C count as those ends, and without graphite 9 of the 15 precursors didn't decompose below 650 °C. Most of the processes that grew the metal burn the ligands of Ru, Rh or Ir, and none confirms the model's growth from a chloride, or of a silicide or an aluminide.", "The model also missed our pass mark on published processes for Co, Cu, Ni, Pt, W and four nitrides, with no silicide or aluminide among them. They were listed beforehand, but the model was then changed after runs on closely related cycles, and a few weren't calculated. In rev-vdW-DF2 it grew the metal in 13 of 15 that did (7 if every adsorbate crowds every other, and 4 in RPBE), though two of those were only a Cu precursor's own decomposition. The count stayed at 13 until more of nitrogen's steps were added, which made it 14, but that came after these results had been seen, so the gain is no test. It grew the metal in just 2 of 12 more that had been set aside as poorer tests. It grew a conducting nitride in 2 of 10 that did, and only from 450 °C. Of 28 that gave an oxide, another nitride or nothing, it wrongly grew the conductor in 11 (4 with that crowding), and nothing in 14. With O₂ or O₃ as the only co-reactant, all 12 processes of Co, Cu, Ni and W really gave oxides, but it gave the metal in 7. It was off by a mean 122 K (23% of the absolute temperature; +89 K with its sign) in 11 lowest reported temperatures of growth, most of all on the nitrides, against 79 K for guessing their median. In 11 temperatures of decomposition, many only bounds and none on Cu or Ni, it was off by 264 K (51%; +264 K), or 135 K (26%; +84 K) with graphite, against 66 K. Those figures count as 650 °C the 2 that didn't grow below that, and the 7 that didn't decompose (1 with graphite).", "Against the tabulated enthalpies of 26 whole reactions of 12 precursors (halides, carbonyls and RuO₄), for each molecule of precursor, the mean absolute error was 1.57 eV (47% of the mean size) in rev-vdW-DF2, 1.59 (47%) in r²SCAN+rVV10, 1.94 (57%) in optB88-vdW and 1.76 (52%) in RPBE. Every one was too far uphill in every method, so the methods' spread doesn't show this error. VASP repeated three of them in all but RPBE, and was a further 0.05 to 0.36 eV uphill (2% to 13% of the error). In rev-vdW-DF2, 93 differences between them of over 0.3 eV (5.1 on average) were 15% off, and 95% had the right sign. So rev-vdW-DF2 missed our pass mark (0.5 eV and 15%). For 3 that burn two precursors' ligands, the mean absolute error was 5.53 eV (8.9% of the mean size) in rev-vdW-DF2, 4.46 (7.1%) in r²SCAN+rVV10, 5.67 (9.1%) in optB88-vdW and 4.88 (7.8%) in RPBE. So rev-vdW-DF2 missed our pass mark (the same).", "Against 15 barriers of small molecules on Ru, Rh, Ir and NiAl, derived from measurements (three are those of functionals that match molecular beams, one of them RPBE), the mean absolute error was 0.41 eV (46% of the mean size) in rev-vdW-DF2, 0.50 (55%) in r²SCAN+rVV10, 0.35 (39%) in optB88-vdW and 0.16 (18%) in RPBE. On average rev-vdW-DF2 put the 7 from the gas 0.56 eV (77%) too low, the 5 splittings on the surface 0.29 eV (31%) too low and the 3 recombinations 0.28 eV (22%) too high. In rev-vdW-DF2, 29 differences between them of over 0.2 eV (0.87 on average) were 58% off, and 86% had the right sign. So rev-vdW-DF2 missed our pass mark (0.2 eV and 25%, with differences under 50% off and 85% right in sign). RPBE met it. Trends between faces are barely tested. No measured case had a halogen, a precursor or a large ligand, or was on Mo or a silicide.", "Against 9 binding energies of H, O and small molecules on Ru, Rh and Ir, derived from measurements, the mean absolute error was 0.33 eV (29% of the mean size) in rev-vdW-DF2, 0.49 (43%) in r²SCAN+rVV10, 0.33 (29%) in optB88-vdW and 0.29 (25%) in RPBE. In rev-vdW-DF2, all of them were too strong. RPBE's error is mostly that of NH₃ and two alkanes, which it binds too weakly or not at all. In rev-vdW-DF2, 7 differences between them of over 0.2 eV (0.61 on average) were 25% off, and 100% had the right sign. So rev-vdW-DF2 missed our pass mark (0.2 eV and 25%, with differences under 50% off and 85% right in sign). Trends between faces are barely tested. No measured case had a halogen, a precursor or a large ligand, or was on Mo or a compound."], "this_network": {"fragments": 86, "steps": {"with a saddle": 135, "with an estimated top": 11}, "layers": 14}, "how_steps_are_given": "Each functional's list is the reaction energy and the barrier (electronic, in eV), and log10 of the rate constant per second at 200, 300 and 400 °C. All are for the bare face, and count from reactants that lie apart, so crowding changes them. A rate is the constant times each reactant's coverage, and a landing's is for one site at its dose's pressure. The bonds and the prefactor are rev-vdW-DF2's, and the prefactor goes with the electronic barrier at 300 °C. The lists of fastest steps rank only scissions, chosen transfers and desorption, and not additions or most other reverse steps, which may be faster.", "cycle": {"simulation": "rev-vdW-DF2's at 350 °C", "outcome": "self-limited growth, with solid C favoured", "its last cycle's balance for each Ti atom, to two figures, without traces but with side reactions, which an endless supply of gas can make huge": "Ti(CH3)2Cp2(g) + 1.1 NH3(g) → TiN(s) + 2 CpH(g) + 0.4 H2(g) + 0.055 N2(g) + 1.5 CH3(g) + 0.54 CH4(g)", "route": "One closed route along that cycle's net flows, for one unit of TiN. Others run beside it, so its net reaction needn't be the balance. On balance this route takes up no H2.", "net": {"reaction": "Ti(CH3)2Cp2(g) + NH3(g) → TiN(s) + 2 CpH(g) + CH3(g) + CH4(g)", "electronic energy, and free energy at 200, 300 and 400 °C with each gas at 1 bar, in eV": {"rev-vdW-DF2": [0.03, -1.64, -1.93, -2.22], "r²SCAN+rVV10": [0.06, -1.61, -1.91, -2.19], "optB88-vdW": [-0.01, -1.68, -1.97, -2.26], "RPBE": [-0.19, -1.85, -2.15, -2.43]}, "agreement": "The functionals agree on the sign at 300 °C, where they differ by up to 0.24 eV, or 12% of its mean size."}, "doses": [{"dose": "Ti(CH3)2Cp2", "sum": "Ti(CH3)2Cp2(g) → Ti(cyclo[CCHCHCHCH])(Cp)* + CH3(g) + CH4(g)", "steps": [{"step": "Ti(CH3)2Cp2(g) → Ti(CH3)2Cp2*", "rev-vdW-DF2": [-0.87, 0.0, 3.7, 3.7, 3.7], "r²SCAN+rVV10": [-1.08, 0.0, 3.7, 3.7, 3.7], "optB88-vdW": [-1.05, 0.0, 3.7, 3.7, 3.7], "RPBE": [0.29, 0.29, -4.2, -3.5, -2.9]}, {"step": "Ti(CH3)2Cp2* → Ti(CH3)Cp2* + CH3*", "rev-vdW-DF2": [-0.43, 0.47, 8.4, 9.2, 9.7], "r²SCAN+rVV10": [-0.63, 0.21, 11.1, 11.4, 11.6], "optB88-vdW": [-0.47, 0.4, 9.1, 9.7, 10.2], "RPBE": [0.65, 0.65, 7.2, 8.3, 9.1], "bonds_at_the_saddle": "Ti–C 3.49 Å", "log10_prefactor": 13.3}, {"step": "Ti(CH3)Cp2* → Ti(CH3)(Cp)* + (Cp)*", "rev-vdW-DF2": [-0.07, 0.17, 11.2, 11.6, 11.8], "r²SCAN+rVV10": [-0.16, 0.06, 12.5, 12.6, 12.7], "optB88-vdW": [-0.1, 0.13, 11.7, 11.9, 12.1], "RPBE": [-0.34, 0.02, 12.9, 12.9, 13.0], "bonds_at_the_saddle": "Ti–C 3.02 Å", "log10_prefactor": 13.1}, {"step": "Ti(CH3)(Cp)* → Ti(Cp)* + CH3*", "rev-vdW-DF2": [1.2, 1.25, -0.2, 2.2, 3.8], "r²SCAN+rVV10": [1.05, 1.25, -0.2, 2.2, 3.8], "optB88-vdW": [1.13, 1.19, 0.4, 2.7, 4.3], "RPBE": [0.63, 1.02, 2.3, 4.2, 5.6], "bonds_at_the_saddle": "Ti–C 3.27 Å", "log10_prefactor": 13.2}, {"step": "Ti(Cp)* + (Cp)* → TiCp2*", "note": "Its top is the highest of several saddles.", "rev-vdW-DF2": [-0.36, 0.21, 10.1, 10.4, 10.7], "r²SCAN+rVV10": [-0.19, 0.32, 8.9, 9.5, 9.9], "optB88-vdW": [-0.28, 0.2, 10.2, 10.5, 10.8], "RPBE": [0.03, 0.58, 6.2, 7.2, 8.0], "bonds_at_the_saddle": "Ti–C 3.01 Å", "log10_prefactor": 12.3}, {"step": "TiCp2* → Ti(cyclo[CCHCHCHCH])(Cp)* + H*", "rev-vdW-DF2": [0.33, 0.71, 6.3, 7.5, 8.3], "r²SCAN+rVV10": [0.03, 0.64, 7.1, 8.1, 8.8], "optB88-vdW": [0.23, 0.77, 5.7, 6.9, 7.8], "RPBE": [0.14, 0.68, 6.7, 7.8, 8.5], "bonds_at_the_saddle": "C–H 1.51 Å", "log10_prefactor": 13.7}, {"step": "CH3* + H* → CH4*", "rev-vdW-DF2": [-1.06, 0.39, 7.6, 8.4, 8.9], "r²SCAN+rVV10": [-0.81, 0.62, 5.1, 6.4, 7.2], "optB88-vdW": [-0.94, 0.56, 5.8, 6.9, 7.7], "RPBE": [-1.11, 0.54, 6.0, 7.1, 7.8], "bonds_at_the_saddle": "C–H 1.61 Å", "log10_prefactor": 11.8}, {"step": "CH3* → CH3(g)", "rev-vdW-DF2": [1.82, 1.82, -2.9, 0.2, 2.4], "r²SCAN+rVV10": [1.85, 1.85, -3.3, -0.1, 2.2], "optB88-vdW": [1.88, 1.88, -3.5, -0.2, 2.0], "RPBE": [1.46, 1.46, 0.9, 3.4, 5.2], "log10_prefactor": 16.3}, {"step": "CH4* → CH4(g)", "rev-vdW-DF2": [0.17, 0.17, 11.9, 12.0, 12.1], "r²SCAN+rVV10": [0.23, 0.23, 11.3, 11.5, 11.7], "optB88-vdW": [0.22, 0.22, 11.4, 11.6, 11.7], "RPBE": [-0.11, 0.0, 13.0, 13.1, 13.1], "log10_prefactor": 13.5}]}, {"dose": "NH3", "sum": "Ti(cyclo[CCHCHCHCH])(Cp)* + NH3(g) → TiN(s) + 2 CpH(g)", "steps": [{"step": "NH3(g) → NH3*", "rev-vdW-DF2": [-0.86, 0.0, 5.3, 5.2, 5.2], "r²SCAN+rVV10": [-0.93, 0.0, 5.3, 5.2, 5.2], "optB88-vdW": [-0.89, 0.0, 5.3, 5.2, 5.2], "RPBE": [-0.37, 0.0, 5.3, 5.2, 5.2]}, {"step": "TiCp2* → Ti(Cp)* + (Cp)*", "note": "Its top is the highest of several saddles.", "rev-vdW-DF2": [0.36, 0.57, 8.1, 9.1, 9.8], "r²SCAN+rVV10": [0.19, 0.51, 8.8, 9.6, 10.3], "optB88-vdW": [0.28, 0.48, 9.0, 9.9, 10.5], "RPBE": [-0.03, 0.55, 8.3, 9.3, 10.0], "bonds_at_the_saddle": "Ti–C 3.01 Å", "log10_prefactor": 14.1}, {"step": "Ti(Cp)* + NH3* → Ti(NH3)(Cp)*", "rev-vdW-DF2": [-0.24, 0.26, 9.3, 9.7, 10.0], "r²SCAN+rVV10": [-0.08, 0.32, 8.7, 9.2, 9.6], "optB88-vdW": [-0.2, 0.26, 9.3, 9.8, 10.1], "RPBE": [0.22, 0.46, 7.1, 8.0, 8.5], "bonds_at_the_saddle": "Ti–N 3.17 Å", "log10_prefactor": 12.0}, {"step": "Ti(NH3)(Cp)* → Ti(NH2)(Cp)* + H*", "rev-vdW-DF2": [-0.7, 0.37, 9.6, 10.0, 10.3], "r²SCAN+rVV10": [-0.96, 0.36, 9.6, 10.0, 10.3], "optB88-vdW": [-0.83, 0.4, 9.2, 9.7, 10.1], "RPBE": [-0.74, 0.45, 8.7, 9.3, 9.7], "bonds_at_the_saddle": "N–H 1.35 Å", "log10_prefactor": 13.2}, {"step": "Ti(NH2)(Cp)* → TiCp(NH)* + H*", "rev-vdW-DF2": [0.64, 1.06, 3.0, 4.7, 5.9], "r²SCAN+rVV10": [0.44, 1.08, 2.8, 4.5, 5.8], "optB88-vdW": [0.54, 1.12, 2.3, 4.1, 5.4], "RPBE": [0.46, 1.08, 2.8, 4.5, 5.8], "bonds_at_the_saddle": "N–H 1.40 Å", "log10_prefactor": 14.0}, {"step": "TiCp(NH)* → TiCpN* + H*", "rev-vdW-DF2": [1.05, 1.05, 2.5, 4.2, 5.5], "r²SCAN+rVV10": [0.9, 1.14, 1.5, 3.4, 4.8], "optB88-vdW": [0.93, 1.07, 2.3, 4.1, 5.4], "RPBE": [0.98, 1.19, 1.0, 3.0, 4.4], "bonds_at_the_saddle": "N–H 1.43 Å", "log10_prefactor": 13.5}, {"step": "Ti(cyclo[CCHCHCHCH])(Cp)* + H* → TiCp2*", "rev-vdW-DF2": [-0.33, 0.38, 8.6, 9.3, 9.8], "r²SCAN+rVV10": [-0.03, 0.61, 6.2, 7.3, 8.2], "optB88-vdW": [-0.23, 0.54, 6.9, 7.9, 8.7], "RPBE": [-0.14, 0.54, 6.9, 7.9, 8.7], "bonds_at_the_saddle": "C–H 1.51 Å", "log10_prefactor": 12.7}, {"step": "TiCpN* → TiN* + (Cp)*", "rev-vdW-DF2": [1.47, 1.58, -3.3, -0.4, 1.6], "r²SCAN+rVV10": [1.69, 1.73, -5.0, -1.8, 0.4], "optB88-vdW": [1.43, 1.55, -3.0, -0.2, 1.8], "RPBE": [1.84, 2.0, -7.8, -4.2, -1.6], "bonds_at_the_saddle": "Ti–C 3.13 Å", "log10_prefactor": 13.4}, {"step": "(Cp)* + H* → CpH*", "times": "2", "rev-vdW-DF2": [0.28, 0.88, 3.3, 5.0, 6.1], "r²SCAN+rVV10": [0.53, 1.11, 0.8, 2.9, 4.4], "optB88-vdW": [0.34, 1.01, 1.9, 3.8, 5.1], "RPBE": [0.14, 0.83, 3.8, 5.4, 6.5], "bonds_at_the_saddle": "C–H 1.39 Å", "log10_prefactor": 12.7}, {"step": "CpH* → CpH(g)", "times": "2", "rev-vdW-DF2": [0.69, 0.69, 9.7, 10.8, 11.5], "r²SCAN+rVV10": [0.83, 0.83, 8.1, 9.5, 10.4], "optB88-vdW": [0.8, 0.8, 8.5, 9.8, 10.7], "RPBE": [-0.31, 0.0, 13.0, 13.1, 13.1], "log10_prefactor": 16.8}, {"step": "TiN* → TiN(s), as at a kink, with no saddle by assumption", "reaction_energy_eV": {"rev-vdW-DF2": -4.02, "r²SCAN+rVV10": -4.18, "optB88-vdW": -3.94, "RPBE": -3.71}}]}]}, "competing_reactions": {"fastest_steps_of_each_reactant_and_ligand": {"Ti(CH3)2Cp2*": [{"step": "Ti(CH3)2Cp2* → Ti(CH3)2Cp2(g)", "rev-vdW-DF2": [0.87, 0.87, 8.6, 10.0, 11.0], "r²SCAN+rVV10": [1.08, 1.08, 6.4, 8.2, 9.5], "optB88-vdW": [1.05, 1.05, 6.7, 8.4, 9.7], "RPBE": [-0.29, 0.0, 13.0, 13.1, 13.1], "log10_prefactor": 17.7}, {"step": "Ti(CH3)2Cp2* → Ti(CH3)Cp2* + CH3*", "values": "as above"}, {"step": "Ti(CH3)2Cp2* + H* → Ti(CH3)Cp2* + CH4*", "rev-vdW-DF2": [-1.48, 0.88, 3.2, 4.9, 6.0], "r²SCAN+rVV10": [-1.44, 0.87, 3.2, 4.9, 6.0], "optB88-vdW": [-1.42, 1.0, 1.9, 3.8, 5.1], "RPBE": [-0.46, 0.91, 2.8, 4.5, 5.7], "bonds_at_the_saddle": "Ti–C 2.75 Å, C–H 1.54 Å", "log10_prefactor": 12.5}], "H2*": [{"step": "H2* → H2(g)", "rev-vdW-DF2": [0.12, 0.12, 13.0, 13.1, 13.1], "r²SCAN+rVV10": [0.17, 0.17, 12.6, 12.7, 12.8], "optB88-vdW": [0.13, 0.13, 13.0, 13.1, 13.1], "RPBE": [-0.07, 0.0, 13.0, 13.1, 13.1], "log10_prefactor": 14.1}, {"step": "H2* → 2 H*", "rev-vdW-DF2": [0.61, 0.89, 2.6, 4.2, 5.2], "r²SCAN+rVV10": [0.36, 0.85, 3.1, 4.5, 5.5], "optB88-vdW": [0.51, 0.94, 2.0, 3.7, 4.8], "RPBE": [0.54, 0.94, 2.1, 3.7, 4.8], "bonds_at_the_saddle": "H–H 1.19 Å", "log10_prefactor": 11.9}], "NH3*": [{"step": "NH3* + NH* → 2 NH2*", "rev-vdW-DF2": [-0.42, 0.0, 13.0, 13.1, 13.1], "r²SCAN+rVV10": [-0.51, 0.0, 13.0, 13.1, 13.1], "optB88-vdW": [-0.43, 0.0, 13.0, 13.1, 13.1], "RPBE": [-0.42, 0.04, 12.9, 12.7, 12.5], "bonds_at_the_saddle": "N–H 1.29 Å, N–H 1.34 Å", "log10_prefactor": 13.1}, {"step": "NH3* + N* → NH2* + NH*", "rev-vdW-DF2": [-0.68, 0.15, 11.6, 11.6, 11.6], "r²SCAN+rVV10": [-0.97, 0.11, 12.0, 12.0, 11.9], "optB88-vdW": [-0.91, 0.16, 11.4, 11.5, 11.5], "RPBE": [-1.06, 0.24, 10.6, 10.8, 11.0], "bonds_at_the_saddle": "N–H 1.23 Å, N–H 1.40 Å", "log10_prefactor": 12.9}, {"step": "NH3* → NH3(g)", "rev-vdW-DF2": [0.86, 0.86, 7.0, 8.4, 9.3], "r²SCAN+rVV10": [0.93, 0.93, 6.2, 7.7, 8.8], "optB88-vdW": [0.89, 0.89, 6.7, 8.1, 9.1], "RPBE": [0.37, 0.37, 12.2, 12.7, 13.0], "log10_prefactor": 15.9}, {"step": "NH3* → NH2* + H*", "rev-vdW-DF2": [0.78, 1.06, 2.4, 4.1, 5.2], "r²SCAN+rVV10": [0.55, 1.03, 2.7, 4.3, 5.4], "optB88-vdW": [0.64, 1.08, 2.1, 3.8, 5.0], "RPBE": [0.67, 1.1, 1.9, 3.7, 4.9], "bonds_at_the_saddle": "N–H 1.51 Å", "log10_prefactor": 13.3}], "CH3*": [{"step": "CH3* → CH3(g)", "values": "as above"}, {"step": "CH3* → CH2* + H*", "rev-vdW-DF2": [1.52, 2.06, -9.0, -5.3, -2.8], "r²SCAN+rVV10": [1.59, 2.33, -11.9, -7.7, -4.8], "optB88-vdW": [1.57, 2.18, -10.3, -6.4, -3.7], "RPBE": [1.81, 2.42, -12.8, -8.5, -5.5], "bonds_at_the_saddle": "C–H 1.82 Å", "log10_prefactor": 12.7}], "(Cp)*": [{"step": "(Cp)* → cyclo[CCHCHCHCH]* + H*", "rev-vdW-DF2": [1.65, 2.11, -9.1, -5.4, -2.8], "r²SCAN+rVV10": [1.47, 2.15, -9.5, -5.7, -3.1], "optB88-vdW": [1.56, 2.19, -9.9, -6.1, -3.4], "RPBE": [1.68, 2.21, -10.1, -6.2, -3.5], "bonds_at_the_saddle": "C–H 1.62 Å", "log10_prefactor": 13.2}, {"step": "(Cp)* → CHCHCHCHCH*", "rev-vdW-DF2": [2.23, 2.43, -12.8, -8.4, -5.3], "r²SCAN+rVV10": [2.11, 2.42, -12.7, -8.3, -5.3], "optB88-vdW": [2.08, 2.4, -12.5, -8.2, -5.1], "RPBE": [2.05, 2.6, -14.6, -9.9, -6.6], "bonds_at_the_saddle": "C–C 2.18 Å", "log10_prefactor": 13.0}]}, "the_precursor_alone": {"about": "One dose and purge of the precursor on the clean face at 400 °C, in rev-vdW-DF2's simulation.", "gases_given_off_less_taken_up_per_nm2": {"CH3(g)": 3.6, "Ti(CH3)2Cp2(g)": -2.4, "CH4(g)": 1.0, "CpH(g)": 0.46, "H2(g)": 0.3}, "left_on_each_nm2": {"Ti(cyclo[CCHCHCHCH])(Cp)*": 2.0, "Ti(CH3)(Cp)*": 0.18, "Ti*": 0.11}, "one_of_its_routes": "Ti(CH3)2Cp2(g) → Ti(cyclo[CCHCHCHCH])(Cp)* + CH3(g) + CH4(g)", "steps": [{"step": "Ti(CH3)2Cp2(g) → Ti(CH3)2Cp2*", "values": "as above"}, {"step": "Ti(CH3)2Cp2* → Ti(CH3)Cp2* + CH3*", "values": "as above"}, {"step": "Ti(CH3)Cp2* → Ti(CH3)(Cp)* + (Cp)*", "values": "as above"}, {"step": "Ti(CH3)(Cp)* → Ti(Cp)* + CH3*", "values": "as above"}, {"step": "Ti(Cp)* + (Cp)* → TiCp2*", "values": "as above"}, {"step": "TiCp2* → Ti(cyclo[CCHCHCHCH])(Cp)* + H*", "values": "as above"}, {"step": "CH3* + H* → CH4*", "values": "as above"}, {"step": "CH3* → CH3(g)", "values": "as above"}, {"step": "CH4* → CH4(g)", "values": "as above"}]}, "by_thermodynamics": {"about": "Each reactant's most favourable overall reaction by itself or with the film, whatever its rate, among the calculated solids and this network's gases, by rev-vdW-DF2's free energy at 300 °C.", "Ti(CH3)2Cp2": {"reaction": "Ti(CH3)2Cp2(g) → TiC(s) + 7 C(s) + 4 CH4(g)", "electronic energy, and free energy at 200, 300 and 400 °C with each gas at 1 bar, in eV": {"rev-vdW-DF2": [-5.44, -7.22, -7.55, -7.87], "r²SCAN+rVV10": [-5.5, -7.28, -7.62, -7.93], "optB88-vdW": [-5.45, -7.22, -7.56, -7.87], "RPBE": [-4.68, -6.46, -6.79, -7.11]}, "agreement": "The functionals agree on the sign at 300 °C, where they differ by up to 0.83 eV, or 11% of its mean size."}, "H2": "none", "NH3": {"reaction": "NH3(g) → 3/2 H2(g) + 1/2 N2(g)", "electronic energy, and free energy at 200, 300 and 400 °C with each gas at 1 bar, in eV": {"rev-vdW-DF2": [0.84, -0.01, -0.12, -0.24], "r²SCAN+rVV10": [0.99, 0.14, 0.03, -0.09], "optB88-vdW": [0.77, -0.08, -0.19, -0.31], "RPBE": [0.8, -0.05, -0.16, -0.28]}, "agreement": "The functionals disagree on the sign at 300 °C, where they differ by up to 0.22 eV, or 176% of its mean size."}}, "decomposition_in_the_gas": {"method": "Single points in Gaussian bases in our DFT code, on PBE0-D3(BJ) structures, for the single steps that a search with the learned potential OrbMol-v2 found likeliest. Saddles have transition-state theory's rates, and bonds that break without one a ceiling, from rejoining at every collision. The rates are for 10 Pa of the vapour in 100 Pa of N2, and are forward ones alone, so less is lost where the products rejoin. Surfaces, chains and routes of several steps aren't counted, and can be far faster. Against 5 measured rates of silanes' and aluminium alkyls' eliminations at high pressure, the rates were off by a mean factor of 18.1 in ωB97M-V, 19.8 in PBE0-D3(BJ) and 86.0 in r²SCAN-D4. As free-energy barriers, in ωB97M-V, 8 differences between them of over 0.2 eV (0.68 on average) were 29% off, and 100% had the right sign. So ωB97M-V missed our pass mark (tenfold, with differences under 50% off and 85% right in sign). No transition metal's rate was checked, nor the slowing at low pressure. These rates aren't in the simulation.", "Ti(CH3)2Cp2": {"fastest_at_400_°C": "Ti(CH3)2Cp2 → Ti(CH3)Cp2 + CH3", "log10 of a ceiling on the calculated channels' forward rate per second at 200, 300 and 400 °C": {"ωB97M-V": [1.0, 4.1, 6.0], "PBE0-D3(BJ)": [1.0, 4.1, 6.0], "r²SCAN-D4": [0.5, 3.6, 5.8], "ωB97M(2)": [-0.6, 2.1, 4.5], "CCSD(T)": [-0.4, 2.2, 4.4]}}, "H2": {"fastest_at_400_°C": "H2 → 2 H", "log10 of a ceiling on the calculated channels' forward rate per second at 200, 300 and 400 °C": {"ωB97M-V": [-39.8, -31.6, -25.8], "PBE0-D3(BJ)": [-38.0, -30.1, -24.5], "r²SCAN-D4": [-39.4, -31.3, -25.6], "ωB97M(2)": [-39.8, -31.6, -25.8], "CCSD(T)": [-40.2, -31.9, -26.1]}}, "NH3": {"fastest_at_400_°C": "NH3 → NH2 + H", "log10 of a ceiling on the calculated channels' forward rate per second at 200, 300 and 400 °C": {"ωB97M-V": [-38.2, -29.6, -23.6], "PBE0-D3(BJ)": [-36.8, -28.6, -22.7], "r²SCAN-D4": [-36.3, -28.1, -22.3], "ωB97M(2)": [-38.4, -29.8, -23.8], "CCSD(T)": [-37.9, -29.4, -23.5]}}}}, "simulated_growth": {"about": "Simulated every 25 °C. Growth is the metal's atoms a nm² in the last cycle, and counts from 0.15. It's unlimited, as in chemical vapour deposition, if it's over 30 or if a dose of the precursor by itself still deposits over a quarter as much after 200 to 1,900 s of it, on the shared steps, which lack any traps or routes that this cycle's add. That deposit may then still be changing, by tenfold or more. What one reactant deposits otherwise is named at about that share, and etching is a net loss of the metal. Such rates assume an endless supply of gas. Self-limited growth needn't be saturated, since the cycle may clear the residues that stop a reactant by itself. A window is where growth is self-limited, the metal's share of the deposit is within 9 at.% of the film's, the precursor doesn't go on depositing with its residues, and no foreign solid is named. One is named only if it's favoured at the end of every dose (in unlimited growth, of the precursor's), among the elements and the incomplete set of compounds, nearly all binary, that were calculated. The face also has to hold over one atom a nm² of each of its foreign elements, even if only in whole ligands, so a solid may be favoured within a window too. Of several, the one that gains most for each of its atoms is named, though another may be more stable. All four functionals put every checked deposition from a halide, a carbonyl or RuO4 too far uphill, by about half of its enthalpy's mean size, so a lack of growth, or etching, may be false even where they agree.", "doubt": "On a nitride the model has only some of the states through which a real cycle may run, and the metal has to lose its halogens and organic ligands before it joins the film. That can decide the outcome, so a lack of growth may be false. The precursor's carbon has no sink in the model's main runs, so any that stays shuts the face, and limits the growth by assumption. A lack of deposition by the precursor alone, or a window's upper end, is therefore no sign that it's stable. In the other limit, if its carbon can also become graphite with no barrier, which may be too easy, the precursor alone still stops up to 650 °C in rev-vdW-DF2. Other residues, or fragments that don't reach bare C, can still shut the face, so that is no sign of stability either. Whether rev-vdW-DF2 has a window rests on which adsorbates are assumed to crowd each other.", "rev-vdW-DF2": {"outcomes": {"50 to 150 °C": "no growth of TiN", "175 to 250 °C": "no growth of TiN, with solid C favoured", "275 to 400 °C": "self-limited growth, with solid C favoured", "425 to 650 °C": "self-limited growth"}, "°C": [100, 150, 200, 250, 300, 350, 400], "Ti in a cycle": [0, 0, 0, 0.076, 0.34, 1.2, 2.4], "N in a cycle": [0, 0, 0, 0.076, 0.34, 1.2, 2.4], "Ti from the precursor alone, with no sink for its carbon": [0, 0, 0, 0, 0, 0, 0], "Ti from the precursor alone, if its residues can form solids, and its carbon graphite, with no barrier": [0, 0, 0, 0, 0, 0, 0], "C left in broken ligands by its first dose": [0, 0, 0.0093, 0.16, 1.5, 6.6, 10], "at_250_°C_where_the_cycles_give_no_growth": {"left_on_each_nm2": {"(Cp)*": 2.3, "TiCpN*": 0.18, "TiCp(NH)*": 0.14, "NH*": 0.051}, "most_limiting_step": "TiCp2(NH)* + H* → TiCp(NH)* + CpH*, in the dose and purge of NH3. Its barrier on the bare face is 0.71 eV. Made ten times faster both ways, it raises the growth a few cycles later from 0.076 to 0.18, the most of 20 tried that pile up no residue. Over the last 20 of 200 more cycles the mean growth is 0.23 with that haste, and 0.076 without."}}, "r²SCAN+rVV10": {"outcomes": {"50 to 100 °C": "no growth of TiN", "125 to 225 °C": "no growth of TiN, with solid C favoured", "250 to 300 °C": "no growth of TiN", "325 to 650 °C": "self-limited growth"}, "°C": [100, 150, 200, 250, 300, 350, 400], "Ti in a cycle": [0, 0, 0, 0.016, 0.11, 0.52, 1.2], "N in a cycle": [0, 0, 0, 0.016, 0.11, 0.52, 1.2], "Ti from the precursor alone, with no sink for its carbon": [0, 0, 0, 0, 0, 0, 0], "Ti from the precursor alone, if its residues can form solids, and its carbon graphite, with no barrier": [0, 0, 0, 0, 0, 0, 0], "C left in broken ligands by its first dose": [0, 0, 0.036, 0.71, 5.5, 12, 12], "at_300_°C_where_the_cycles_give_no_growth": {"left_on_each_nm2": {"(Cp)*": 2.4, "NH*": 0.99, "TiCpN*": 0.3}, "most_limiting_step": "(Cp)* + H* → CpH*, in the dose and purge of NH3. Its barrier on the bare face is 1.11 eV. Made ten times faster both ways, it raises the growth a few cycles later from 0.11 to 0.41, the most of 17 tried that pile up no residue. Over the last 20 of 200 more cycles the mean growth is 0.41 with that haste, and 0.11 without."}}, "optB88-vdW": {"outcomes": {"50 to 150 °C": "no growth of TiN", "175 to 200 °C": "no growth of TiN, with solid C favoured", "225 to 275 °C": "no growth of TiN", "300 to 325 °C": "self-limited growth", "350 to 400 °C": "self-limited growth, with solid C favoured", "425 to 650 °C": "self-limited growth"}, "°C": [100, 150, 200, 250, 300, 350, 400], "Ti in a cycle": [0, 0, 0.018, 0.036, 0.53, 1.3, 2.3], "N in a cycle": [0, 0, 0.018, 0.036, 0.53, 1.3, 2.3], "Ti from the precursor alone, with no sink for its carbon": [0, 0, 0, 0, 0, 0, 0], "Ti from the precursor alone, if its residues can form solids, and its carbon graphite, with no barrier": [0, 0, 0, 0, 0, 0, 0], "still_changing_in_the_last_cycle": "225 °C", "C left in broken ligands by its first dose": [0, 0, 0.0065, 0.11, 1.1, 6.2, 11], "at_275_°C_where_the_cycles_give_no_growth": {"left_on_each_nm2": {"(Cp)*": 2.5, "NH*": 0.45}, "most_limiting_step": "TiCp2(NH)* + H* → TiCp(NH)* + CpH*, in the dose and purge of NH3. Its barrier on the bare face is 0.72 eV. Made ten times faster both ways, it raises the growth a few cycles later from 0.13 to 0.8, the most of 18 tried that pile up no residue. Over the last 20 of 200 more cycles the mean growth is 0.81 with that haste, and 0.13 without."}}, "RPBE": {"outcomes": {"50 to 650 °C": "no growth of TiN"}, "°C": [100, 150, 200, 250, 300, 350, 400], "Ti in a cycle": [0, 0, 0, 0, 0, 0, 0], "N in a cycle": [0, 0, 0, 0, 0, 0, 0], "Ti from the precursor alone, with no sink for its carbon": [0, 0, 0, 0, 0, 0, 0], "Ti from the precursor alone, if its residues can form solids, and its carbon graphite, with no barrier": [0, 0, 0, 0, 0, 0, 0], "C left in broken ligands by its first dose": [0, 0, 0, 0, 0, 0, 0], "at_400_°C_where_the_cycles_give_no_growth": {"left_on_each_nm2": {}, "most_limiting_step": "Ti(CH3)2Cp2* → Ti(CH3)Cp2* + CH3*, in the dose and purge of Ti(CH3)2Cp2. Its barrier on the bare face is 0.65 eV. Made ten times faster both ways, it raises the growth a few cycles later from 2.9e-06 to 2.6e-05, the most of 24 tried that pile up no residue. Over the last 20 of 200 more cycles the mean growth is 2.9e-05 with that haste, and 2.9e-06 without."}}, "rev-vdW-DF2, if every adsorbate crowds every other": {"50 to 175 °C": "no growth of TiN", "200 to 275 °C": "no growth of TiN, with solid C favoured", "300 to 375 °C": "self-limited growth, with solid C favoured", "400 to 650 °C": "self-limited growth"}}, "one_simulated_cycle": {"about": "Cycle 10 of rev-vdW-DF2's simulation at 350 °C, on each nm². Only the largest amounts are given.", "doses": [{"dose": "Ti(CH3)2Cp2", "gases_given_off_less_taken_up": {"CH3(g)": 1.8, "Ti(CH3)2Cp2(g)": -1.2, "CH4(g)": 0.66, "CpH(g)": 0.49, "H2(g)": 0.037}, "left_after_its_purge": {"Ti(cyclo[CCHCHCHCH])(Cp)*": 1.2, "(Cp)*": 0.91}, "change_in_solids": {}}, {"dose": "H2", "gases_given_off_less_taken_up": {"CpH(g)": 0.4, "H2(g)": -0.2}, "left_after_its_purge": {"Ti(cyclo[CCHCHCHCH])(Cp)*": 1.2, "(Cp)*": 0.51}, "change_in_solids": {}}, {"dose": "NH3", "gases_given_off_less_taken_up": {"CpH(g)": 1.6, "NH3(g)": -1.4, "H2(g)": 0.65, "N2(g)": 0.068}, "left_after_its_purge": {"(Cp)*": 1.4}, "change_in_solids": {"TiN(s)": 1.2}}]}, "simulated_window_up_to_400_°C": {"rev-vdW-DF2": "none", "r²SCAN+rVV10": "325 to 400 °C", "optB88-vdW": "300 to 325 °C", "RPBE": "none", "agreement": "The functionals disagree on whether there is one.", "rev-vdW-DF2, if every adsorbate crowds every other": "400 °C", "what the precursor's own deposition leaves of each window if its carbon can also become graphite with no barrier": {"r²SCAN+rVV10": "325 to 400 °C", "optB88-vdW": "300 to 325 °C"}, "self-limited growth, without the window's other conditions": {"rev-vdW-DF2": "275 to 400 °C", "r²SCAN+rVV10": "325 to 400 °C", "optB88-vdW": "300 to 400 °C", "RPBE": "none"}}}